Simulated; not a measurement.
{"formula": "BiF3", "space_group": "P-3c1", "property": "elastic stiffness", "method": {"name": "r²SCAN, from the stresses under small strains with the atoms relaxed, at 0 K", "program": "dft", "known_error": "In our tests of r²SCAN on semiconductors and insulators without moments, the bulk modulus was typically 6% from the measured one (167 crystals), and the shear modulus 4%, mostly too high (57)."}, "notes": ["The values leave out spin–orbit coupling.", "The remaining notes are on the crystal's structure and ground state.", "Without spin–orbit coupling, the gap in r²SCAN of a compound of Pb, Bi or Po can be far wider than the real one, as it is in PbTe and Bi₂Te₃.", "With spin–orbit coupling a gap in r²SCAN is usually too narrow, so it needn't be nearer the real one than the gap without."], "caution": "Some of these results are doubtful; see the notes after them.", "structure": {"cell": {"a": 7.042, "c": 7.173}, "sites": [["Bi", "6f", 0.3456, 0, 0.25], ["F", "2a", 0, 0, 0.25], ["F", "4d", "1/3", "2/3", 0.1811], ["F", "12g", 0.0644, 0.3749, 0.9203]], "relaxed_in": "r²SCAN", "starting_structure": "a calculated one from the Materials Cloud three-dimensional crystals database, as copied in the data set Massive Atomic Diversity"}, "values": {"bulk_modulus_GPa": null, "shear_modulus_GPa": null, "young_modulus_GPa": null, "poisson_ratio": null, "elastically_stable": null, "elastic_constants_GPa": null, "density_g_per_cm3": 8.6}, "measured": ["Measured on BiF3 (phase not stated): density 8.25 g/cm³ (293 K).", "Measured on BiF3 (cubic, Fm-3m): density 8.3 g/cm³ (298 K).", "Measured on BiF3 (phase not stated): density 8.3 g/cm³."], "ground_state": {"method": "r²SCAN", "program": "dft", "energy_above_hull_meV_per_atom": 11, "magnetic_order": "none"}, "notes_on_the_results": {"notes": ["Two cells with opposite strains lie on average 0.12 meV per atom lower than they would if their stress were linear in the strain, so the stresses give no reliable elastic constants. That happens where the structure is a shallow saddle at 0 K, so that a small strain of either sign tips its atoms off their places.", "A linear fit to the stresses all the same gives, in GPa, C₁₁ = 99.6, C₁₂ = 70.4, C₁₃ = 35.3, C₃₃ = 205, C₄₄ = 33.1, C₁₄ = 11.6 (atoms relaxed under strains of about 1%, x along a and y in the plane of a and b). Hill's mean of those gives a bulk modulus of 74.9 GPa and a shear modulus of 25.5 GPa. These numbers may be far off, and don't count as results.", "The remaining notes are on the crystal's structure and ground state.", "The crystal lies 11 meV per atom above another structure of this formula, in space group Pnma."]}, "run_times": {"this_property": ["r²SCAN relaxation in a fixed cell for the elastic constants, 5 runs (24 atoms, 4×4×4 k-mesh): from 9 s (1 step) to 40 s (7 steps) on 16 vCPUs (AMD EPYC), summing to 2.0 min."]}}